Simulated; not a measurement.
{"formula": "Ag3SF", "space_group": "R3", "property": "spontaneous polarisation and its reversal", "method": {"name": "r²SCAN, by the Berry phase along a path from a relaxed non-polar structure, at 0 K", "program": "The DFT code, with our own scripts for that structure, the path, the branch and the barrier", "known_error": "In our tests on 22 ferroelectric phases, the polarisation at 0 K was typically 28% from the one measured at finite temperature and usually too high, by half or more in all five with barriers under 5 meV per atom. At worst it was 6.6 times the measured one in SrBi₂Ta₂O₉ and 3.5 times in Sn₂P₂S₆, or 1.9 and 2.3 times other published values, which we took up only after seeing those misses. No measurement tests the barrier or the field."}, "notes": ["The polarisation is the change from the reference, a non-polar structure halfway to the reversed crystal, on the one branch that the Berry phase follows over 6 points of a path from there to the crystal, which are interpolated and not relaxed. It is the charge that this route carries, and one that moves other atoms, or turns whole molecules, can give another size or the opposite sign.", "The reference was relaxed with its symmetry held, and is given with its own axes, origin and order of sites.", "The shifts of the crystal's sites run from the reference to the crystal, and are measured from the mean of the F atoms.", "The reference is the top of the path. Another route could be easier.", "The ideal field comes from the path's steepest slope of the energy against the polarisation, with the whole crystal turning over at once. Real crystals switch at far lower fields, by moving the walls between domains, if they don't break down first.", "References were sought only in the crystal's primitive cell. An antipolar order that needs a larger cell wasn't tried, and could lie far lower, even below the crystal.", "The remaining notes are on the crystal's structure and ground state.", "r²SCAN puts Cu's and Ag's filled d levels too high, so such a compound's gap is typically 0.6 to 1.1 eV too narrow, and can close."], "caution": "Some of these results are doubtful; see the notes after them.", "values": {"spontaneous_polarisation_μC_per_cm2": 7.0, "switching_barrier_upper_bound_meV_per_atom": 11.7, "polar_well_depth_upper_bound_meV_per_atom": 11.7, "ideal_switching_field_upper_bound_MV_per_cm": 21.3, "its_components_along_the_axes_μC_per_cm2": {"c": 7.0}, "quanta_between_branches_μC_per_cm2": {"c": 148}, "shifts_along_the_polarisation_Å": {"Ag": 0.48, "S": 0.78, "F": 0.0}, "reference_band_gap_eV": 0.53, "reference_energy_above_the_crystal_meV_per_atom": 11.7, "reference_structure": {"space_group": "R32", "cell": {"a": 6.106, "c": 9.204}, "sites": [["Ag", "9d", 0.3787, 0, 0], ["S", "3b", 0, 0, 0.5], ["F", "3a", 0, 0, 0]]}}, "structure": {"cell": {"a": 6.124, "c": 8.911}, "sites": [["Ag", "9b", 0.0073, 0.2827, 0], ["S", "3a", 0, 0, 0.2002], ["F", "3a", 0, 0, 0.6123]], "relaxed_in": "r²SCAN", "starting_structure": "a calculated one, made by putting other elements into a structure from the Materials Project or the Crystallography Open Database and relaxing it with the learned potential PET-OMat"}, "ground_state": {"method": "r²SCAN", "program": "dft", "energy_above_hull_meV_per_atom": 27, "magnetic_order": "none"}, "notes_on_the_results": {"notes": ["The path has a gap at every point that was calculated.", "The search went on to far references, which take a large shear, or a shift of over 1.2 Å for some atom or 0.56 Å as a root mean square. Their paths' values are printed only for comparison, since a real crystal may well not switch by so long a route.", "A far one, in space group R-3m, lies 149 meV per atom above the crystal. Its unrelaxed path's barrier is 149 meV per atom, and it carries 7.0 μC/cm².", "A far one, in space group C2/m, lies 26.8 meV per atom above the crystal. It gives no polarisation, since it has no gap, or one under 0.15 eV, in r²SCAN (whose gaps are usually too narrow).", "The remaining notes are on the crystal's structure and ground state.", "The crystal's relaxation moved far from the starting structure.", "Another structure of this formula, one from Alexandria in space group P2_1/c, lies 20 meV per atom below the crystal."]}, "run_times": {"this_property": ["r²SCAN relaxation, 4 runs (5 atoms): from 6 s (175 k-points, 2 steps) to 26 s (200 k-points, 7 steps) on 4 vCPUs, summing to 52 s.", "r²SCAN relaxation, 3 runs (5 atoms): from 11 s (210 k-points, 9 steps) to 29 s (1,000 k-points, 5 steps) on 16 vCPUs (AMD EPYC), summing to 54 s.", "r²SCAN single point (5 atoms, 400 k-points): 12 s on 4 vCPUs (AMD EPYC).", "r²SCAN single point with band energies, 7 runs (5 atoms): from 7 s (200 k-points, bands at 12 k-points) to 20 s (200 k-points, bands at 156 k-points) on 4 vCPUs (AMD EPYC), summing to 74 s.", "r²SCAN single point with Berry-phase polarisation, 15 runs (5 atoms, 10×10×10 k-mesh): 11 to 31 s each on 4 vCPUs, summing to 5.6 min.", "The learned potential PET-OMat, screening of polarisation-switching paths (5 atoms, 2 paths): 10 s on 4 vCPUs (AMD EPYC).", "Together these used 47 vCPU-minutes."]}}